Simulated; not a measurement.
{"formula": "Ge2Sb2S5", "space_group": "P-3m1", "property": "relaxed structure and formation energy", "method": {"name": "r²SCAN+rVV10", "program": "dft", "known_error": "On layered crystals in our tests, it missed measured formation enthalpies by 0.08 eV per atom and volumes by 1.9% on average. Its competing phases and elements may have used any of our builds. Put on one zero, their energies agreed within 0.13 meV per atom in nine of ten, but about one magnetic run in fifty ended in another state."}, "notes": ["The values with spin–orbit coupling rest on a further run, with no atom moved. All the others leave it out.", "The hull is built from a list of measured and predicted phases of these elements, in the same method. Most of those were relaxed by a learned potential and then loosely by DFT, which in a few left the potential's cell as it was.", "A label such as S1 counts that element's sites, in the structure's order.", "Our list of phases has no other structure of this formula, so none was compared."], "caution": "Some of these results are doubtful; see the notes after them.", "values": {"formation_energy_eV_per_atom": -0.184, "energy_above_hull_meV_per_atom": 141, "cohesive_energy_eV_per_atom": 3.42, "band_gap_eV": 0.0, "states_at_fermi_level_per_eV_per_atom": 0.12, "unenhanced_sommerfeld_coefficient_mJ_per_K2_per_mol_of_atoms": 0.28, "density_g_per_cm3": 4.44, "volume_Å3_per_atom": 22.82, "magnetic_order": "none", "formation_energy_with_spin_orbit_eV_per_atom": -0.179, "band_gap_with_spin_orbit_eV": 0.0, "states_at_fermi_level_with_spin_orbit_per_eV_per_atom": 0.11, "dimensions_of_bonding": 2, "is_polar": false, "nearest_neighbours_Å": {"Ge–S": 2.48, "Sb–S": 2.65}, "neighbours": {"Ge": "3 S at 2.48 Å [GeS₃ trigonal pyramid]", "Sb": "6 S (3 at 2.65 and 3 at 2.87 Å) [SbS₆ octahedron, angles 83 to 93°]", "S1": "6 Sb at 2.87 Å", "S2": "3 Ge at 2.48 Å", "S3": "3 Sb at 2.65 Å"}, "shortest_distances_of_other_pairs_Å": {"Ge–Ge": 3.79, "Sb–Sb": 3.79}, "lowest_mixture_of_other_formulas": [{"formula": "GeS2", "space_group": "I-42d", "share_of_atoms": 0.667, "formation_energy_eV_per_atom": -0.399, "structure_is_from": "the Materials Project"}, {"formula": "Sb2S3", "space_group": "Pnma", "share_of_atoms": 0.185, "formation_energy_eV_per_atom": -0.319, "structure_is_from": "the Materials Project"}, {"formula": "Sb", "share_of_atoms": 0.148}], "energy_above_that_mixture_meV_per_atom": 141}, "structure": {"cell": {"a": 3.788, "c": 16.532}, "sites": [["Ge", "2c", 0, 0, 0.3415], ["Sb", "2d", "1/3", "2/3", 0.1121], ["S", "1a", 0, 0, 0], ["S", "2d", "1/3", "2/3", 0.4127], ["S", "2d", "1/3", "2/3", 0.7969]], "relaxed_in": "r²SCAN+rVV10", "before_relaxation": {"source": "a calculated one from the Alexandria database", "space_group": "P-3m1", "cell": {"a": 3.833, "c": 17.405}, "sites": [["Ge", "2c", 0, 0, 0.3283], ["Sb", "2d", "1/3", "2/3", 0.1064], ["S", "1a", 0, 0, 0], ["S", "2d", "1/3", "2/3", 0.3963], ["S", "2d", "1/3", "2/3", 0.8072]]}}, "notes_on_the_results": {"notes": ["DFT reaches this structure both by itself and after a learned potential has taken the relaxation's first steps. No distortion of lower symmetry was looked for, except any that an order of spins or orbitals brings, so the crystal may be unstable against one.", "The states at the Fermi level are averaged over about 0.1 eV. Its bands overlap so little that this average may be what gives it most of them, so they and the Sommerfeld coefficient are only rough.", "Through its 3 S, Ge shares corners with 6 Ge (Ge–S–Ge 99°). Through its 6 S, Sb shares edges with 9 Sb, and corners with 3 Sb (Sb–S–Sb 180°).", "The strongest bonds, judged by their lengths, form layers, and the shortest contact between those is Ge–S at 3.16 Å.", "The formation energy is relative to diamond Ge, rhombohedral Sb and orthorhombic S₈.", "No moments survive from a start with parallel spins.", "It has no gap, as the valence and conduction bands overlap, by at least 0.10 eV.", "With spin–orbit coupling it has no gap, as the valence and conduction bands overlap by at least 0.02 eV. Without it there is none, as they overlap by at least 0.10 eV. The two overlaps come from different k-points, so a change in them needn't all be the coupling's.", "Its bands, in r²SCAN+rVV10, touch or overlap only slightly, and that functional can close a real gap."]}, "run_times": {"relaxation_and_ground_state": ["The learned potential PET-MAD, first guess at the structure, which DFT may not use (9 atoms): 11 s on 4 vCPUs (AMD EPYC).", "r²SCAN+rVV10 single point, 4 runs (9 atoms): from 6 s (225 k-points, spin-polarised, light settings) to 27 s (72 k-points, spin-polarised) on 4 vCPUs, summing to 58 s.", "r²SCAN+rVV10 relaxation, 4 runs (9 atoms): from 7 s (98 k-points, 5 steps) to 22 s (72 k-points, 7 steps) on 4 vCPUs (Intel Xeon), summing to 69 s.", "r²SCAN+rVV10 relaxation (9 atoms, 441 k-points, 4 steps): 3 s on one H100 GPU.", "r²SCAN+rVV10 single point with band energies, 3 runs (9 atoms, 324 k-points): from 6 s (bands at 8 k-points) to 20 s (bands at 35 k-points) on 4 vCPUs (AMD EPYC), summing to 41 s.", "r²SCAN+rVV10 single point with band energies (9 atoms, 324 k-points, bands at 440 k-points): 9 s on 16 vCPUs (AMD EPYC).", "r²SCAN+rVV10 single point with density of states (9 atoms, 144 k-points, 1,152-point k-mesh for the density of states): 26 s on 4 vCPUs (Intel Xeon 6975P-C).", "r²SCAN+rVV10+SOC single point with density of states (9 atoms, 144 k-points, 1,152-point k-mesh for the density of states): 43 s on 16 vCPUs (AMD EPYC).", "r²SCAN+rVV10+SOC single point with band energies (9 atoms, 144 k-points, bands at 11 k-points): 14 s on 4 vCPUs (AMD EPYC 9R45).", "Together these used 28 vCPU-minutes and 3 s of an H100."]}}